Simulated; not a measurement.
{"material": "amorphous Si₄₆N₃₄C₂₀ at 2.736 g/cm³", "nominal_atomic_percent": {"C": 20.0, "N": 34.0, "Si": 46.0}, "how_its_cells_were_made": "Learned potentials (NEPs) cooled 6 melts of about 100 atoms (starting temperature 4000 to 4600 K) at 8.7 to 160 K/ps, at the stated density. Of several coolings of each, the amorphous one of lowest energy was annealed by the learned potential PET-MAD. The amorphous ones were 6 from the NEP fitted to PBEsol. VASP, in r²SCAN+rVV10 without spin, then relaxed each glass's atoms at 0 K. Springs hindered gas molecules from forming while it was hot. The density is an input. So fast a quench leaves far more dangling bonds than a real film has, and the composition may really crystallise or unmix.", "cell": "Number 4 of 6. One cell's values scatter about the glass's.", "atoms_in_the_cell": {"C": 20, "N": 34, "Si": 46}, "structure": {"method": "A learned potential's quench, last relaxed in r²SCAN+rVV10 by our DFT code.", "cubic_cell_side_angstrom": 10.682, "positions_angstrom": {"C": [[1.59, 3.58, 8.15], [6.61, 5.13, 7.12], [2.08, 0.27, 8.99], [3.18, 4.77, 3.22], [9.38, 1.52, 4.98], [4.26, 2.68, 6.35], [5.0, 6.62, 1.51], [2.92, 5.18, 10.54], [7.33, 2.34, 7.15], [1.36, 3.44, 4.88], [8.8, 6.73, 1.99], [6.03, 8.12, 6.61], [2.23, 0.03, 1.44], [0.73, 6.25, 8.01], [10.59, 5.06, 0.18], [3.72, 1.51, 3.55], [4.94, 3.52, 0.98], [5.7, 0.61, 1.51], [9.27, 3.7, 8.72], [0.01, 6.98, 4.34]], "N": [[7.83, 6.26, 4.77], [2.9, 8.22, 10.48], [9.55, 9.52, 3.21], [0.63, 10.11, 6.6], [4.56, 9.36, 8.4], [0.6, 5.28, 1.52], [10.46, 1.57, 2.35], [5.1, 3.95, 8.9], [3.75, 10.4, 5.78], [9.15, 3.96, 3.39], [2.99, 5.33, 6.24], [9.03, 7.19, 9.72], [5.22, 6.83, 9.33], [1.65, 9.78, 4.17], [6.2, 0.86, 4.71], [9.06, 7.54, 6.9], [6.73, 9.05, 2.99], [7.38, 9.01, 8.69], [2.77, 8.25, 6.56], [3.9, 9.15, 2.39], [6.5, 4.79, 2.8], [10.22, 9.14, 8.99], [5.22, 6.83, 4.21], [0.57, 2.16, 10.42], [9.92, 0.99, 7.93], [8.06, 1.37, 10.11], [1.24, 6.54, 5.01], [8.0, 0.97, 2.45], [9.62, 4.56, 6.15], [8.18, 9.49, 0.68], [0.97, 8.03, 2.1], [2.04, 2.9, 1.84], [7.21, 5.23, 10.51], [8.29, 10.23, 6.2]], "Si": [[7.76, 8.81, 6.98], [1.41, 5.24, 9.47], [9.87, 0.34, 6.33], [8.03, 5.42, 3.26], [9.32, 6.48, 5.55], [3.98, 6.78, 10.63], [1.97, 2.09, 9.28], [0.37, 8.75, 3.59], [2.7, 3.64, 6.62], [7.6, 1.12, 5.75], [2.54, 2.95, 3.5], [8.67, 8.88, 9.82], [4.51, 1.25, 5.25], [5.84, 8.23, 8.51], [2.1, 9.71, 5.84], [10.66, 4.37, 7.68], [2.87, 10.52, 3.16], [2.23, 4.61, 1.56], [10.65, 6.59, 2.4], [4.35, 9.04, 6.7], [1.98, 6.71, 6.6], [0.46, 10.47, 8.36], [8.8, 6.0, 0.18], [5.62, 3.36, 7.32], [8.13, 4.05, 7.23], [6.13, 5.36, 8.99], [10.13, 3.32, 4.8], [5.31, 7.99, 2.81], [9.47, 0.57, 3.32], [10.08, 7.49, 8.37], [3.92, 3.54, 10.12], [4.18, 10.39, 0.95], [3.36, 9.79, 9.53], [9.23, 2.81, 2.05], [4.84, 5.57, 3.08], [6.53, 0.15, 3.14], [8.57, 1.86, 8.59], [4.83, 2.13, 2.01], [2.17, 5.15, 4.69], [9.96, 3.36, 10.46], [7.53, 0.49, 0.71], [8.29, 8.63, 2.22], [1.13, 1.57, 1.25], [6.08, 4.92, 1.11], [6.3, 6.55, 5.66], [2.21, 8.81, 1.27]]}}, "density": {"method": "It's an input.", "g_per_cm3": 2.74}, "pressure": {"method": "The static pressure at that density, in r²SCAN+rVV10 by our DFT code.", "known_error": "It was within 1.5 GPa of VASP's in 19 films. It depends on the quench, and isn't a prediction of a deposited film's stress.", "gpa": -8.0}, "thermal_conductivity": {"method": "Calculated by the harmonic theory of Allen and Feldman, in r²SCAN+rVV10 without spin, by our plane-wave PAW DFT code. That relaxed the cell's atoms again at its volume, to 0.003 eV/Å, and found its force constants by perturbation theory, at 500 eV and the k-point (¼, ¼, ¼). They were interpolated to 4×4×4 wavevectors, with the long-ranged forces of the Born charges. A mode's diffusivity sums its couplings to the others by the heat flux, and we gave that sum's delta function a Gaussian's standard deviation of 1.8 meV, which is four spacings of the lower half of the modes. The modes have Bose–Einstein statistics, and the structure is frozen at every temperature. Anharmonicity, the long free paths of sound waves, any electrons' heat and a film's interfaces are left out.", "known_error": "It failed its check, and can read far too low. For 17 films of silicon nitride, silicon and carbon at room temperature, it gave a median 0.7 of the measured value, and 0.4 to 1.0 for eight in ten. It told them apart no better than one constant does. Hydrogenated silicon came out at a third of the measured value, and a bulk diamond-like carbon at under a tenth. Three carbon films read 0.8 to 1.5 at room temperature, and 0.4 to 0.9 at 100 K.", "cautions": ["Some of these results are doubtful; see the notes after them."], "at_300_k_w_per_m_k": 1.33, "along_x_y_and_z_at_300_k_w_per_m_k": [1.36, 1.25, 1.39], "by_temperature_w_per_m_k": {"100 K": 0.51, "150 K": 0.816, "200 K": 1.04, "250 K": 1.21, "300 K": 1.33, "400 K": 1.49, "500 K": 1.58, "600 K": 1.64}, "notes_on_the_results": {"cautions": ["In this cell, halving or doubling the Gaussian changes the value at 100 K by 22%."]}}, "dielectric_response": {"method": "Perturbation theory in r²SCAN+rVV10 by our DFT code, on a shifted 2×2×2 mesh, with the ions' part from the harmonic modes at Γ. One soft mode can dominate that part in a cell.", "known_error": "These weren't checked against measurements, and defect levels in a quenched cell's gap can inflate them. In 16 cells the electronic constant was a median 7% above that of a method in VASP, and the static one 11%.", "electronic_dielectric_constant": 5.39, "static_dielectric_constant": 10.1, "mean_born_charges_e": {"C": -2.35, "N": -2.69, "Si": 3.01}}, "run_times": ["r²SCAN+rVV10 relaxation, perturbation theory with a field and Allen–Feldman sums in our DFT code (100 atoms): 651 s on 16 vCPUs (AMD EPYC)."]}